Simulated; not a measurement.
{"formula": "ZnPdGaO4", "space_group": "C2/m", "property": "surface energy and work function", "of": {"face": "(0 0 1)", "terminations": ["Ga, with Zn at 0.60 Å beneath it as cut", "Zn, with O at 0.45 Å beneath it as cut"]}, "method": {"name": "r²SCAN on a slab", "program": "dft", "known_error": "In our r²SCAN tests on four faces of Fe and Ni, work functions were 0.25 to 1.0 eV too low, and Fe's mean surface energy matched measurement; other magnets' are untested."}, "notes": ["The slab was started in the crystal's magnetic order, and no other was tried at the face.", "The surface stress is rough: in our test on one face of a metal, it went from 0.8 to 1.9 N/m with the mesh and the thickness.", "The moments are sizes, for each element's outermost atoms, however deep those lie. Each is within a sphere whose radius is about 0.4 of its atom's shortest bond, so a change in that bond at the face changes the value by that alone.", "The cut breaks 9.6 Ga–O (1.91 to 2.04 Å) and 6.4 Zn–O (2.01 Å) bonds per nm², for the two new faces together.", "The slab's two sides differ, so its energy and stress are their means, and any pair of numbers is in the order of the terminations.", "The slab is bare and stoichiometric. A learned potential (PET-OMat) chose its cut and starting positions, from which r²SCAN relaxed it, with its middle held. A reconstruction may have been missed, and no other thickness was tried.", "The remaining notes are on the crystal's structure and ground state.", "Without a U, r²SCAN can turn an insulating oxide or halide with moments into a metal.", "r²SCAN can give a metal moments that are too large, or that the real one lacks, and can choose the wrong order."], "structure": {"cell": {"a": 10.256, "b": 6.074, "c": 6.03, "beta": 125.04}, "sites": [["Zn", "4i", 0.3789, 0, 0.6223], ["Pd", "4e", 0.25, 0.25, 0], ["Ga", "2a", 0, 0, 0], ["Ga", "2c", 0, 0, 0.5], ["O", "4i", 0.2276, 0, 0.7138], ["O", "4i", 0.236, 0, 0.2144], ["O", "8j", 0.0091, 0.2236, 0.7611]], "relaxed_in": "r²SCAN", "starting_structure": "a calculated one from the Alexandria database", "slab": {"atoms": 84, "thickness_A": 14.8, "surface_cell": {"a": 6.07, "b": 10.26, "gamma": 90.0}}}, "values": {"mean_surface_energy_J_per_m2": 1.33, "work_function_eV": [5.05, 5.35], "mean_tensile_surface_stress_averaged_over_directions_N_per_m": -0.4, "outer_atoms_move_out_from_slab_middle_A": [{"Ga": 0.11}, {"Zn": -0.64}], "moment_within_spheres_of_topmost_atoms_μB": [{"Pd": 0.53}, {"Pd": 0.06}], "their_moment_within_spheres_in_the_crystal_μB": [{"Pd": 0.54}, {"Pd": 0.54}]}, "ground_state": {"method": "r²SCAN", "program": "dft", "energy_above_hull_meV_per_atom": 84, "magnetic_order": "antiferromagnetic"}, "notes_on_the_results": {"notes": ["Another cut of this face gives 1.32 J/m².", "The remaining notes are on the crystal's structure and ground state.", "The crystal's relaxation began in space group Imma with 14 atoms in the primitive cell, and didn't keep that symmetry."]}, "run_times": {"this_property": ["The learned potential PET-OMat, first guess at the structure, which DFT may not use (28 atoms): 12 s on 4 vCPUs (AMD EPYC).", "The learned potential PET-OMat, screening and relaxations of candidate slabs, 4 runs: from 2.7 min (at most 96 atoms, 1 face) to 8.2 min (at most 146 atoms, 6 faces) on 16 vCPUs, summing to 19 min.", "r²SCAN relaxation in a fixed cell, 6 runs (84 atoms, 24 k-points, spin-polarised, cell with vacuum): from 12 min (7 steps) to 17 min (9 steps) on 16 vCPUs (Intel Xeon), summing to 90 min.", "r²SCAN single point, 9 runs (spin-polarised): from 3.0 min (28 atoms, 756 k-points) to 16 min (84 atoms, 54 k-points, cell with vacuum) on 16 vCPUs, summing to 92 min.", "r²SCAN single point with band energies, 3 runs (84 atoms, bands at 17 k-points, spin-polarised, cell with vacuum): from 17 min (54 k-points) to 24 min (45 k-points) on 16 vCPUs (Intel Xeon), summing to 61 min.", "Together these used 70 vCPU-hours.", "These runs were for 6 cuts of its faces together."]}}